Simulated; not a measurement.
{"step": "CH3CH2I* → CH2CH2I* + H*", "covered_by": "PF3*, 3 in the cell, or 3.0 a nm²", "face": "Rh(111)", "about": "Part of a network of reactions for the thermal atomic layer deposition of Rh on itself. The slab was cut from the crystal at rev-vdW-DF2's lattice (a = 3.811 Å), and is 6.6 Å thick, with its lowest 50% of atoms held. In rev-vdW-DF2's tests of this slab with Cl, CO and an adatom, a finer k-mesh than the energies' moved an energy of adsorption by up to 0.01 eV (0.6%), a wider cell (where the site was the same) by 0.04 eV (2.1%), and more held layers by 0.06 eV (3.0%), where the percentages are of those energies' mean size. The clean slab has no moment in rev-vdW-DF2, but r²SCAN+rVV10 has a magnetic state that is 3 meV an atom lower, which isn't used.", "method": "Plane-wave PAW DFT in our DFT code. rev-vdW-DF2 made the structures and vibrations, from starts that learned potentials proposed, and r²SCAN+rVV10, optB88-vdW and RPBE are single points on those structures. optB88-vdW is close kin to rev-vdW-DF2, so their agreement shows little. RPBE has no dispersion, so it binds large fragments too weakly, to the slab and to each other. A star marks what is adsorbed. Energies are electronic, with no zero-point energy unless they say so. PET-MAD ran with D3 dispersion. The slab is Rh64, with its lowest 32 atoms held, in a cell of 1.01 nm² by 25 Å, with a dipole correction. Its k-mesh is 2×2 shifted for structures and 3×3 shifted for energies, which are extrapolated from a Gaussian smearing of 0.2 eV. Each energy had a search for lower electronic states. rev-vdW-DF2's also tested for a magnet, and the other methods have spin only where it found one. In a bond or a structure the slab's atoms are marked (s) and the layer's (l), and z is from the slab's highest atom under the layer alone. Atoms count as bonded within 1.22 times the sum of their covalent radii plus 0.1 Å, and hollows of different stacking aren't told apart. Wavenumbers are with the slab held still, so by the reduced mass the stretch of a bond to one of its atoms is too low, by up to about half where that atom is much the lighter. The layer is held still too, so the stretch of a heavy atom's bond to one of its light atoms can be several times too low. The layer's copies are spectators, and whatever the equation names is added to them. Every structure has that same count, which stay whole on the slab but are arranged anew, and its energy is taken against the layer alone, as its own search arranged it, which needn't be the lowest way. What is added can squeeze the spectators into the rest of a small cell, which can cost more than on a wide face at this coverage. Only a metal atom that is added, bare or in a complex, may bond to spectators, and not if one of its ligands is their like. Any other bond to one counts as another species, and so as another step. Whether such a layer would form, or last at a process's temperature, isn't tested here. Each reactant and product is at its lowest found, in a cell of its own with the whole layer.", "the_layer_alone_in_rev-vdW-DF2": {"copies_by_their_bonds": {"P to 1 Rh": 3}}, "search": "The learned potential PET-MAD began 18 scans and 40 guesses with the bonds half made, tried tops in 112 further arrangements of the spectators, and refined the lowest. DFT tried 3 of its lowest paths, and a lower one may exist. Moves between sites, of the spectators too, are taken to be faster than the step.", "known_errors": ["Against 15 barriers of small molecules on Ru, Rh, Ir and NiAl, derived from measurements (three are those of functionals that match molecular beams, one of them RPBE), the mean absolute error was 0.41 eV (46% of the mean size) in rev-vdW-DF2, 0.50 (55%) in r²SCAN+rVV10, 0.35 (39%) in optB88-vdW and 0.16 (18%) in RPBE. On average rev-vdW-DF2 put the 7 from the gas 0.56 eV (77%) too low, the 5 splittings on the surface 0.29 eV (31%) too low and the 3 recombinations 0.28 eV (22%) too high. In rev-vdW-DF2, 29 differences between them of over 0.2 eV (0.87 on average) were 58% off, and 86% had the right sign. So rev-vdW-DF2 missed our pass mark (0.2 eV and 25%, with differences under 50% off and 85% right in sign). RPBE met it. Trends between faces are barely tested. No measured case had a halogen, a precursor or a large ligand, or was on Mo or a silicide.", "That check is of clean faces. Among spectators only two values were checked, water's binding among O on Ru and CO's barrier to burning among O on Rh (with 0.44 of a layer, against the measured 0.5), and the mean absolute error was 0.18 eV (20% of the mean size) in rev-vdW-DF2, 0.33 (37%) in r²SCAN+rVV10, 0.18 (21%) in optB88-vdW and 0.27 (30%) in RPBE. These are too few for a pass.", "A lower arrangement may exist. A fragment that is no step's reactant has seldom had such a start.", "Of 161 random states and tops on covered faces, a search twice as long from another seed found one lower by over 0.1 eV for 29 (18%), by 1.12 eV at most, and only a higher one for 25. It found one for 1 of the 2 that had none.", "In 14 random cases with no spin in the narrower cells, VASP's r²SCAN+rVV10 gave the saddles' heights over their two ends within 0.008 eV of this program's on average (1.0% of their mean size), and 0.04 eV at worst."], "outcome": "The top is a saddle that was converged on DFT's forces, with a negative curvature along its mode. DFT relaxations from its two sides gave the structures before and after it. Those could stop at 0.05 eV/Å, so either may be a shelf and no true minimum.", "top_above_the_reactants_eV": {"covered": {"rev-vdW-DF2": 0.87, "r²SCAN+rVV10": 0.84, "optB88-vdW": 1.02, "RPBE": 1.38, "range": "0.54 eV, 53% of their mean size (0.18 eV without RPBE)"}, "clean": {"rev-vdW-DF2": 0.19, "r²SCAN+rVV10": 0.21, "optB88-vdW": 0.2, "RPBE": 0.26}}, "top_above_the_free_molecule_eV": {"covered": {"rev-vdW-DF2": -0.55, "r²SCAN+rVV10": -0.81, "optB88-vdW": -0.45, "RPBE": 1.21, "range": "2.02 eV, 268% of their mean size (0.36 eV without RPBE)", "signs": "differ, but only by RPBE's"}, "clean": {"rev-vdW-DF2": -1.15, "r²SCAN+rVV10": -1.36, "optB88-vdW": -1.12, "RPBE": -0.06}}, "top_above_the_products_eV": {"covered": {"rev-vdW-DF2": 0.51, "r²SCAN+rVV10": 0.61, "optB88-vdW": 0.52, "RPBE": 0.41, "range": "0.20 eV, 39% of their mean size (0.10 eV without RPBE)"}}, "reaction_energy_eV": {"covered": {"rev-vdW-DF2": 0.36, "r²SCAN+rVV10": 0.23, "optB88-vdW": 0.5, "RPBE": 0.96, "range": "0.73 eV, 142% of their mean size (0.27 eV without RPBE)", "signs": "agree"}}, "rise_of_the_top_from_the_clean_face_eV": {"rev-vdW-DF2": 0.59, "r²SCAN+rVV10": 0.55, "optB88-vdW": 0.67, "RPBE": 1.26, "range": "0.71 eV, 93% of their mean size (0.12 eV without RPBE)", "signs": "agree"}, "rates": {"about": "By transition-state theory, at kT/h over the highest in free energy of the top and the two sides, with no tunnelling, diffusion or count of equivalent paths. Where two fragments meet, a constant is per site, and is to be multiplied by both coverages. The adsorbate's atoms vibrate harmonically on a rigid slab, with imaginary modes and those under 50 cm⁻¹ raised to that, which understates the entropy of what is loosely bound. They leave out the layer's own vibrations and the entropy of its arrangements.", "°C": [200, 300, 400], "forward": {"rev-vdW-DF2_zero_point_change_to_the_top_eV": -0.17, "rev-vdW-DF2_prefactor_over_the_top_at_300_°C_per_s": "1.4e+12", "log10_rate_constant_per_s": {"rev-vdW-DF2": [4.6, 6.0, 6.9], "r²SCAN+rVV10": [4.9, 6.2, 7.2], "optB88-vdW": [3.0, 4.6, 5.8], "RPBE": [-0.8, 1.5, 3.1], "range": [5.7, 4.7, 4.1], "range_without_RPBE": [1.9, 1.6, 1.4]}}, "backward": {"rev-vdW-DF2_zero_point_change_to_the_top_eV": -0.02, "rev-vdW-DF2_prefactor_over_the_top_at_300_°C_per_s": "2.3e+13", "log10_rate_constant_per_s": {"rev-vdW-DF2": [8.0, 9.0, 9.7], "r²SCAN+rVV10": [7.0, 8.2, 9.0], "optB88-vdW": [8.0, 9.0, 9.7], "RPBE": [9.1, 9.9, 10.5], "range": [2.1, 1.7, 1.5], "range_without_RPBE": [1.0, 0.8, 0.7]}}, "from_the_gas": {"about": "Of an ideal gas that is trapped at every collision, and then either leaves or takes this step, on 15 sites a nm². It assumes a free way to where the path begins, which may be a ready hole in the layer, so the real chance may be orders of magnitude lower.", "collisions_per_site_and_s_at_10_Pa": [6500.0, 5900.0, 5400.0], "log10_chance_per_collision_if_the_way_in_is_free": {"rev-vdW-DF2": [0.0, 0.0, 0.0], "r²SCAN+rVV10": [0.0, 0.0, 0.0], "optB88-vdW": [0.0, -0.1, -0.2], "RPBE": [-15.8, -13.7, -12.1], "range": [15.8, 13.7, 12.1], "range_without_RPBE": [0.0, 0.1, 0.2]}}}, "in_rev-vdW-DF2": {"apart": {"CH3CH2I*": "I to 3 Rh", "CH2CH2I*": "C to 1 Rh; I to 3 Rh", "H*": "H to 3 Rh"}, "along_the_path": {"before": {"eV_against_the_top_on_the_structures_mesh": -0.65, "parting_C1–H4_Å": 1.11, "bonded": "I to 3 Rh"}, "top": {"eV_against_the_top_on_the_structures_mesh": 0.0, "parting_C1–H4_Å": 1.55, "bonded": "C to 1 Rh; H to 1 Rh; I to 3 Rh"}, "after": {"eV_against_the_top_on_the_structures_mesh": -0.93, "parting_C1–H4_Å": 3.22, "bonded": "H to 3 Rh; I to 3 Rh"}}, "at_the_top": {"bonds_to_the_slab_Å": {"C1–Rh(s)": [2.3], "H4–Rh(s)": [1.66], "I8–Rh(s)": [2.64, 2.68, 2.83]}, "own_bonds_Å": {"C1–H2": 1.1, "C1–H3": 1.1, "C1–C5": 1.48, "C5–H6": 1.1, "C5–H7": 1.1, "C5–I8": 2.33}, "bader_charge_e": 0.29, "bader_charges_e": {"C1": -0.12, "H2": 0.08, "H3": 0.07, "H4": 0.01, "C5": -0.12, "H6": 0.06, "H7": 0.06, "I8": 0.25}, "work_function_eV": {"the_layer_alone": 5.61, "with_it": 5.1}, "wavenumbers_cm-1": "933i 58 66 77 116 133 239 269 350 484 693 792 939 1001 1033 1081 1186 1376 1406 1673 2967 2988 3023 3070", "to_the_nearest_spectators_Å": ["H2–F(l) 2.33", "I8–F(l) 3.51", "I8–P(l) 4.22"], "structure_Å": "C1 0.00 0.00 2.25; H2 0.55 0.90 2.56; H3 0.69 -0.85 2.22; H4 -0.67 0.86 1.15; C5 -1.17 -0.24 3.12; H6 -1.77 0.64 3.37; H7 -0.96 -0.88 3.99; I8 -2.76 -1.58 2.06; Rh(s) -0.12 -0.15 -0.05; Rh(s) -4.24 -2.50 -0.16; Rh(s) -2.89 -0.14 -0.15; Rh(s) -1.51 -2.49 -0.13; F(l) 2.84 1.37 2.62; F(l) -4.36 -4.56 3.00; P(l) 0.02 -4.75 2.14"}}, "notes": ["Past the top further bonds part, to give C2H4* + H* + I*, so the path doesn't end at the equation's products."], "doubts": ["The barrier to getting through the layer from the gas has no estimate here, and may be what limits this step.", "Some of these results are doubtful; see the notes after them."], "notes_on_the_results": {"doubts": ["In rev-vdW-DF2 4 of 5 starts of CH2CH2I* didn't stay as they were. The lowest of those became C2H4* + I*, 1.42 eV below the given state, which may be short-lived."]}, "run_times": ["a search for a fragment's layers with the learned potential PET-MAD (96 atoms): 1,648 s on 16 vCPUs (AMD EPYC).", "anneals by molecular dynamics, and relaxations with a learned potential, and not DFT (76 atoms): 96 s on one shared H100.", "relaxations with a learned potential, and not DFT (76 atoms): 1 s on one shared H100.", "rev-vdW-DF2 relaxation of a slab in our DFT code, 4 runs (76 atoms): 60 to 144 s each on 16 vCPUs (AMD EPYC).", "rev-vdW-DF2 single point on a slab in our DFT code, with a search for lower electronic states, 4 runs (76 to 84 atoms): 34 to 348 s each on 16 vCPUs (AMD EPYC).", "a search for a fragment's poses with the learned potential PET-MAD (72 atoms): 374 s on 16 vCPUs (AMD EPYC).", "a search for a step's saddles with the learned potential PET-MAD, 2 runs (72 to 84 atoms): 575 to 1,124 s each on 16 vCPUs (AMD EPYC, Intel Xeon).", "a search for a fragment's poses among spectators with the learned potential PET-MAD (84 atoms): 342 s on 16 vCPUs (Intel Xeon).", "rev-vdW-DF2 search for a saddle and its ends in our DFT code, with the learned potential PET-MAD choosing the steps (84 atoms): 1,011 s on 16 vCPUs (AMD EPYC).", "r²SCAN+rVV10 single point on a slab in our DFT code, with a search for lower electronic states, 2 runs (76 to 84 atoms): 175 to 227 s each on 16 vCPUs (AMD EPYC).", "optB88-vdW single point on a slab in our DFT code, with a search for lower electronic states, 2 runs (76 to 84 atoms): 52 to 82 s each on 16 vCPUs (AMD EPYC).", "RPBE single point on a slab in our DFT code, with a search for lower electronic states, 2 runs (76 to 84 atoms): 52 to 60 s each on 16 vCPUs (AMD EPYC).", "rev-vdW-DF2 force constants of an adsorbate by finite differences in our DFT code, 2 runs (84 atoms): 461 to 870 s each on 16 vCPUs (AMD EPYC, Intel Xeon)."]}